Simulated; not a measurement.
{"formula": "LiCa2PaS5", "space_group": "Cmc2_1", "property": "Bader charges", "method": {"name": "r²SCAN+rVV10, with Bader's analysis of the density", "program": "our DFT code", "known_error": "In our tests on over 100 crystals, our DFT code's and VASP's mean charges of an element differed by 0.01 e in the median, and by about 0.3 e at most, in perchlorates, where our DFT code's match a calculation with all the electrons."}, "notes": ["Sites are numbered by element in the order of the structure's list, and are given only where an element's atoms differ by 0.05 e or more.", "A Bader charge is not an oxidation state: in a salt it's usually smaller, and in an alloy it also counts how the atoms share the space.", "Our own script averages the atoms' charges, and gives any maximum of the density on a bond between two like atoms of a non-metal or metalloid to those atoms.", "The values leave out spin–orbit coupling.", "The remaining notes are on the crystal's structure and ground state.", "Few compounds of Pa have been made, so a missing competing phase is likelier than usual.", "The gap in r²SCAN+rVV10 is typically 20 to 30% too narrow, by our tests.", "With spin–orbit coupling a gap in r²SCAN+rVV10 is usually too narrow, so it needn't be nearer the real one than the gap without."], "values": {"mean_charges_e": {"Li": 0.88, "Ca": 1.53, "Pa": 2.35, "S": -1.26}, "charges_of_unlike_sites_e": {"S1": -1.52, "S2": -1.26, "S3": -1.16, "S4": -1.08, "S5": -1.26}, "mean_basin_volumes_Å3": {"Li": 3.5, "Ca": 14.2, "Pa": 18.9, "S": 34.1}}, "structure": {"cell": {"a": 4.035, "b": 16.022, "c": 13.695}, "sites": [["Li", "4a", 0, 0.09, 0], ["Ca", "4a", 0, 0.4205, 0.0342], ["Ca", "4a", 0, 0.4397, 0.7568], ["Pa", "4a", 0, 0.2665, 0.3779], ["S", "4a", 0, -0.0008, 0.1378], ["S", "4a", 0, 0.1042, 0.3919], ["S", "4a", 0, 0.2414, 0.0086], ["S", "4a", 0, 0.2499, 0.7526], ["S", "4a", 0, 0.4261, 0.4003]], "relaxed_in": "r²SCAN+rVV10", "starting_structure": "a calculated one from the Alexandria database"}, "ground_state": {"method": "r²SCAN+rVV10", "program": "our DFT code", "energy_above_hull_meV_per_atom": 83, "magnetic_order": "none"}, "run_times": {"this_property": ["Our DFT code, r²SCAN+rVV10 single point with Bader charges (18 atoms, 96 k-points): 12 s on 16 vCPUs (AMD EPYC)."]}}